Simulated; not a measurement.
{"formula": "Ba2NiGa", "space_group": "R3m", "property": "orbital make-up of the electronic states", "method": {"name": "r²SCAN+rVV10, with Löwdin's projections of the states", "program": "our DFT code", "known_error": "In our tests on 61 crystals, our DFT code and VASP agreed within 0.05 eV on a centre and 1 point on a share nine times in ten, but another choice of orbitals often changes a share by 10 to 60% of itself, and typically moves a centre by 0.1 eV, or by 0.3 for an early metal's d and 0.7 for a metal's p."}, "notes": ["Our DFT code projects the states on free atoms' orbitals, made orthogonal by Löwdin's method, and our own script averages over energy, so counts and shares are approximate.", "A shell's centre is the mean energy of the middle 80% of its filled states, over all its element's atoms, and its marks are the means around their 10% and 90% points. Its count includes its share of the bonds, so a formally empty shell has one too.", "Energies are from the Fermi level, and states are counted down to −12 eV, or −17 for Ba 5p, Ga 4s and Ga 4p. A shell may have gaps between its marks, so its centre is a mean and needn't be a level. Weight in a distant band can pull a mark far out, and the centre too.", "Densities of states are of both spins, and are converged to about 5%, except beside narrow peaks and in dips. Those at the Fermi level are averaged over about 0.1 eV, so beside a steep edge they take in its tail.", "The rest of the states lies in shells that aren't named, such as most elements' outer s, or in no orbital, as between the atoms. Most metals' empty p shells aren't projected on, so their neighbours' counts and shares take in part of that weight.", "The empty d shell of Ba is projected on for the shares, and not for the counts.", "The d shell of Ba is wide enough to take in part of the neighbours' states, so its weight at the Fermi level can be too high.", "These states are calculated without spin–orbit coupling, which would split Ba 5p."], "caution": "The crystal's structure or ground state is in some doubt; see the notes after the results.", "structure": {"cell": {"a": 4.327, "c": 25.979}, "sites": [["Ba", "3a", 0, 0, 0], ["Ba", "3a", 0, 0, 0.1677], ["Ni", "3a", 0, 0, 0.4173], ["Ga", "3a", 0, 0, 0.7505]], "relaxed_in": "r²SCAN+rVV10", "starting_structure": "a calculated one from the Alexandria database"}, "values": {"filled_shells": {"Ba 5p": {"electrons_per_atom": 6.0, "centre_eV": -14.05, "lower_mark_eV": -14.4, "upper_mark_eV": -13.8}, "Ni 3d": {"electrons_per_atom": 9.0, "centre_eV": -1.55, "lower_mark_eV": -2.1, "upper_mark_eV": -0.9}, "Ga 4s": {"electrons_per_atom": 1.6, "centre_eV": -6.12, "lower_mark_eV": -7.2, "upper_mark_eV": -2.8}, "Ga 4p": {"electrons_per_atom": 2.9, "centre_eV": -1.81, "lower_mark_eV": -5.8, "upper_mark_eV": -0.2}}, "states_at_the_fermi_level_per_eV_per_atom": 0.86, "mean_states_per_eV_per_atom_in_ranges_from_the_fermi_level": {"−1.5 to 0 eV": 1.2, "−0.3 to 0 eV": 1.0, "0 to 0.3 eV": 0.76, "0 to 1.5 eV": 1.15}, "shares_at_the_fermi_level_percent": {"Ba 5d": 43, "Ga 4p": 26, "Ni 3d": 19, "Ga 4s": 1, "the rest": 11}, "states_at_the_fermi_level_per_eV_per_atom_of_its_element": {"Ba 5d": 0.74, "Ni 3d": 0.64, "Ga 4s": 0.046, "Ga 4p": 0.88}}, "ground_state": {"method": "r²SCAN+rVV10", "program": "our DFT code", "energy_above_hull_meV_per_atom": 44, "magnetic_order": "antiferromagnetic"}, "notes_on_the_results": {"notes": ["Within 1.5 eV of the Fermi level the density of states, per eV and atom and averaged over about 0.1 eV, is highest (4.43) at the lower end of that range. Within 1.5 eV of the Fermi level it is lowest (0.49) at −0.90 eV.", "The remaining notes are on the crystal's structure and ground state.", "Only some starts reach its moments, and DFT often gives such a metal moments that the real one lacks, so this one's may not be real.", "In its magnetic order, a distortion strains the crystal by up to 2.9% and shifts atoms by up to 0.08 Å, which is averaged out in the structure that is given."]}, "run_times": {"this_property": ["Our DFT code, r²SCAN+rVV10 single point with density of states, 2 runs (8 atoms, 864 k-points, 1,680-point k-mesh for the density of states, spin-polarised): 8.8 to 10 min each on 16 vCPUs (Intel Xeon).", "Of these, the runs added for the analysis of the shells (methods run: r²SCAN+rVV10) used 2.8 vCPU-hours.", "Of these, the runs added for the analysis of the Fermi level (methods run: r²SCAN+rVV10) used 2.4 vCPU-hours.", "A calculation may also rest on runs that weren't added for it."]}}